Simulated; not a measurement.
{"formula": "C22H22MnN8O6S2", "space_group": "P-1", "property": "electric field gradients and quadrupole couplings", "method": {"name": "r²SCAN+rVV10", "program": "dft", "known_error": "In our tests on 74 crystals, none a known magnet or with a U, 83 quadrupole couplings lay typically 10% from the measured ones, but small ones can be far off, and in four salts with nearly degenerate d orbitals Fe's Mössbauer splittings were mostly 1.6 to 3 times too large."}, "notes": ["The gradients are for atoms at rest. Vzz is the tensor's principal value of largest size. A coupling is the size of eQVzz/h, for the isotope's tabulated quadrupole moment Q (Stone, IAEA, INDC(NDS)-0833, 2021). A site's number counts its element's sites in the structure's order.", "The gradients are those of the magnetic state, whose order, uneven filling of the orbitals or slight distortion can give a site a gradient or an asymmetry that the structure's symmetry forbids. Where it makes a site's atoms differ, the largest is given. An NQR line leaves out the hyperfine field of that order, which would split it.", "Our tests had no ²H, and no ¹⁴N in a molecule. Where water or a CH₃, NH₃ or NH₄ group turns, a measured coupling is an average, and can be far smaller.", "The remaining notes are on the crystal's structure and ground state.", "Without a U, the gap in r²SCAN+rVV10 of a compound with moments on an open d shell can be several times too narrow.", "r²SCAN+rVV10 can choose the wrong magnetic order, or give one to a crystal that really has none."], "caution": "The crystal's structure or ground state is in some doubt; see the notes after the results.", "values": {"sites": {"Mn": {"Vzz_1e21_V_per_m2": 6.06, "asymmetry": 0.03, "Vzz_axis": "towards a neighbouring O", "isotope": "55Mn", "quadrupole_coupling_size_MHz": 48.3, "highest_NQR_line_MHz": 14.5}, "C1": {"Vzz_1e21_V_per_m2": -1.91, "asymmetry": 0.11}, "C2": {"Vzz_1e21_V_per_m2": -1.88, "asymmetry": 0.14}, "C3": {"Vzz_1e21_V_per_m2": -1.88, "asymmetry": 0.09}, "C4": {"Vzz_1e21_V_per_m2": -2.35, "asymmetry": 0.48}, "C5": {"Vzz_1e21_V_per_m2": 3.1, "asymmetry": 0.16}, "C6": {"Vzz_1e21_V_per_m2": 3.23, "asymmetry": 0.3}, "C7": {"Vzz_1e21_V_per_m2": -2.05, "asymmetry": 0.07}, "C8": {"Vzz_1e21_V_per_m2": 3.48, "asymmetry": 0.19}, "C9": {"Vzz_1e21_V_per_m2": -2.38, "asymmetry": 0.42}, "C10": {"Vzz_1e21_V_per_m2": 2.5, "asymmetry": 0.3}, "C11": {"Vzz_1e21_V_per_m2": -2.06, "asymmetry": 0.33}, "O1": {"Vzz_1e21_V_per_m2": 12.1, "asymmetry": 0.19, "isotope": "17O", "quadrupole_coupling_size_MHz": 7.48, "highest_NQR_line_MHz": 2.23}, "O2": {"Vzz_1e21_V_per_m2": 13.1, "asymmetry": 0.19, "isotope": "17O", "quadrupole_coupling_size_MHz": 8.13, "highest_NQR_line_MHz": 2.42}, "O3": {"Vzz_1e21_V_per_m2": 12.0, "asymmetry": 0.11, "isotope": "17O", "quadrupole_coupling_size_MHz": 7.45, "highest_NQR_line_MHz": 2.23}, "N1": {"Vzz_1e21_V_per_m2": -6.31, "asymmetry": 0.25, "isotope": "14N", "quadrupole_coupling_size_MHz": 3.12, "highest_NQR_line_MHz": 2.54}, "N2": {"Vzz_1e21_V_per_m2": -6.06, "asymmetry": 0.29, "isotope": "14N", "quadrupole_coupling_size_MHz": 2.99, "highest_NQR_line_MHz": 2.46}, "N3": {"Vzz_1e21_V_per_m2": -3.68, "asymmetry": 0.56, "isotope": "14N", "quadrupole_coupling_size_MHz": 1.82, "highest_NQR_line_MHz": 1.62}, "N4": {"Vzz_1e21_V_per_m2": -3.52, "asymmetry": 0.58, "isotope": "14N", "quadrupole_coupling_size_MHz": 1.74, "highest_NQR_line_MHz": 1.56}, "H1": {"Vzz_1e21_V_per_m2": 2.82, "asymmetry": 0.11, "isotope": "2H", "quadrupole_coupling_size_MHz": 0.195, "highest_NQR_line_MHz": 0.151}, "H2": {"Vzz_1e21_V_per_m2": 2.99, "asymmetry": 0.09, "isotope": "2H", "quadrupole_coupling_size_MHz": 0.207, "highest_NQR_line_MHz": 0.16}, "H3": {"Vzz_1e21_V_per_m2": 2.88, "asymmetry": 0.1, "isotope": "2H", "quadrupole_coupling_size_MHz": 0.199, "highest_NQR_line_MHz": 0.154}, "H4": {"Vzz_1e21_V_per_m2": 2.88, "asymmetry": 0.07, "isotope": "2H", "quadrupole_coupling_size_MHz": 0.199, "highest_NQR_line_MHz": 0.153}, "H5": {"Vzz_1e21_V_per_m2": 2.87, "asymmetry": 0.08, "isotope": "2H", "quadrupole_coupling_size_MHz": 0.198, "highest_NQR_line_MHz": 0.153}, "H6": {"Vzz_1e21_V_per_m2": 2.96, "asymmetry": 0.15, "isotope": "2H", "quadrupole_coupling_size_MHz": 0.205, "highest_NQR_line_MHz": 0.161}, "H7": {"Vzz_1e21_V_per_m2": 2.94, "asymmetry": 0.1, "isotope": "2H", "quadrupole_coupling_size_MHz": 0.203, "highest_NQR_line_MHz": 0.157}, "H8": {"Vzz_1e21_V_per_m2": 2.91, "asymmetry": 0.15, "isotope": "2H", "quadrupole_coupling_size_MHz": 0.201, "highest_NQR_line_MHz": 0.158}, "H9": {"Vzz_1e21_V_per_m2": 3.0, "asymmetry": 0.08, "isotope": "2H", "quadrupole_coupling_size_MHz": 0.207, "highest_NQR_line_MHz": 0.16}, "H10": {"Vzz_1e21_V_per_m2": 2.76, "asymmetry": 0.04, "isotope": "2H", "quadrupole_coupling_size_MHz": 0.191, "highest_NQR_line_MHz": 0.145}, "H11": {"Vzz_1e21_V_per_m2": 2.97, "asymmetry": 0.1, "isotope": "2H", "quadrupole_coupling_size_MHz": 0.205, "highest_NQR_line_MHz": 0.159}, "S": {"Vzz_1e21_V_per_m2": 1.02, "asymmetry": 0.73, "isotope": "33S", "quadrupole_coupling_size_MHz": 1.72, "highest_NQR_line_MHz": 0.931}}}, "structure": {"cell": {"a": 7.876, "b": 9.708, "c": 9.922, "alpha": 59.76, "beta": 85.48, "gamma": 75.18}, "sites": [["Mn", "1a", 0, 0, 0], ["C", "2i", 0.1416, 0.9438, 0.7111], ["C", "2i", 0.1656, 0.1766, 0.674], ["C", "2i", 0.1808, 0.2572, 0.0122], ["C", "2i", 0.1902, 0.0276, 0.5611], ["C", "2i", 0.2466, 0.6105, 0.621], ["C", "2i", 0.2595, 0.5973, 0.4892], ["C", "2i", 0.3381, 0.0087, 0.1537], ["C", "2i", 0.3959, 0.555, 0.7208], ["C", "2i", 0.4166, 0.1093, 0.1717], ["C", "2i", 0.4233, 0.5293, 0.4493], ["C", "2i", 0.4438, 0.5154, 0.3123], ["O", "2i", 0.1426, 0.4781, 0.2667], ["O", "2i", 0.1801, 0.7563, 0.1386], ["O", "2i", 0.3293, 0.5699, 0.0463], ["N", "2i", 0.1264, 0.0381, 0.7804], ["N", "2i", 0.1905, 0.1023, 0.0536], ["N", "2i", 0.2054, 0.1748, 0.5401], ["N", "2i", 0.315, 0.2659, 0.0812], ["H", "2i", 0.0816, 0.3639, 0.9326], ["H", "2i", 0.1181, 0.8227, 0.7747], ["H", "2i", 0.1644, 0.2796, 0.6889], ["H", "2i", 0.1196, 0.6618, 0.6497], ["H", "2i", 0.1435, 0.6401, 0.4139], ["H", "2i", 0.2175, 0.2757, 0.436], ["H", "2i", 0.2141, 0.9971, 0.4696], ["H", "2i", 0.3351, 0.3718, 0.0685], ["H", "2i", 0.3778, 0.877, 0.2038], ["H", "2i", 0.3855, 0.5666, 0.8242], ["H", "2i", 0.466, 0.9145, 0.7633], ["S", "2i", 0.2606, 0.5852, 0.1802]], "relaxed_in": "r²SCAN+rVV10", "starting_structure": "a measured one from the Crystallography Open Database"}, "ground_state": {"method": "r²SCAN+rVV10", "program": "dft", "energy_above_hull_meV_per_atom": 211, "magnetic_order": "ferromagnetic", "kind_of_order_is_decided_in_this_method": false}, "notes_on_the_results": {"notes": ["By Löwdin's projections, Mn's d orbitals hold 5.21 electrons, and dxy + dx²−y² − (dxz + dyz)/2 − dz² is +0.04, with z along the axis of Vzz. These counts move charge from anions to cations, so they compare only between sites with like neighbours, and to about 0.03 electron. A positive imbalance makes Vzz more positive, but uneven p orbitals, which aren't counted, often outweigh it.", "The remaining notes are on the crystal's structure and ground state.", "The magnetic order is undecided, since the lowest states are too close to rank with confidence. The spins lie 7.9 Å or more apart and hardly couple, so they would be paramagnetic at all but the lowest temperatures."]}, "run_times": {"this_property": ["r²SCAN+rVV10 single point with electric field gradients (61 atoms, 72 k-points, spin-polarised): 1.9 min on 16 vCPUs (AMD EPYC).", "r²SCAN+rVV10 single point (61 atoms, 72 k-points, spin-polarised): 1.7 min on 16 vCPUs (AMD EPYC).", "Together these used 58 vCPU-minutes."]}}